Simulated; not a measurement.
{"property": "adsorption energy", "adsorbate": "EtSH", "adsorbate_name": "ethanethiol", "adsorbate_formula": "C2H6S", "surface": "bare TaC(100)", "series": ["Adsorption of EtSH on the bare (100) faces of cubic nitrides and carbides, changing the compound"], "definition": "The energy of the slab with one adsorbate, less those of the relaxed clean slab and the free adsorbate, so that a negative one means binding. It has no zero-point, thermal or spin–orbit term.", "method": "Plane-wave PAW DFT, with a dipole correction and Gaussian smearing of 0.2 eV, extrapolated to none. r²SCAN+rVV10 relaxed the slabs at a cutoff of 570 eV with a shifted 3×3 mesh, and their energies are single points with a shifted 4×4 mesh. rev-vdW-DF2 and vdW-DF2 each relaxed the lowest structure and its references again, with no search of its own (so a looser form may be lower in it) and with the slab scaled to its own lattice, at 510 eV (570 for vdW-DF2). The free adsorbate is in a box, at Γ with 0.01 eV of smearing, relaxed from a conformer that the learned potential OrbMol chose. The DFT code's cutoffs are the middle of a smooth edge, and its single points have its search for lower electronic states. The slab's runs have no spin.", "slab": "The slab was cut from the bulk crystal, with 4 atomic layers. The lowest 2 are held at the bulk's places. Its cell has 52 Ta and 52 C, and one adsorbate on one side, which is 0.78 per nm².", "search": "The learned potential PET-MAD with D3 and another learned potential proposed poses from 240 starts and 48 further moves. DFT took a few steps in 10 trials, and went on to relax 4. The search was for the whole molecule, and didn't look for its reactions, whose products may lie much lower. Starts were put in contact, so a barrier may lie between the gas and a structure here.", "known_errors": "Against 5 measured energies of small molecules on RuO₂, IrO₂ and TiN, r²SCAN+rVV10 failed our check. It missed them by 0.47 eV on average (41% of their mean), mostly binding too strongly. The other methods' errors in the energies were 31% in rev-vdW-DF2, 17% in vdW-DF2 and 36% in RPBE. None of those adsorbates had S. Against the RPA on its own structures, on Cu, Ru, Mo and TiN, r²SCAN+rVV10 bound molecules more strongly by 0.42 eV on average (44%, in 38 cases), and atoms and radicals by 0.45 eV (12%, in 17). rev-vdW-DF2 did so by 21% and 13%. In 70 random cases, two searches that were at least as thorough as this one differed by over 0.05 eV in five (by up to 1.2 eV, or about 50%), and in a sixth only one of them found a minimum with the molecule whole. So a lower structure is missed in a few per cent or more. In 25 cases, 1.3 to 2 times the area moved the energy by 0.02 eV on average (1%), and 0.19 at most. On ten metallic faces two more held layers moved CO's and O's energies by 0.06 eV on average (2%), and by 0.13 at most.", "adsorption_energy_eV": {"r²SCAN+rVV10": -1.11, "rev-vdW-DF2": -1.02, "vdW-DF2": -0.76}, "agreement": "The 3 functionals agree on the sign. They span 0.35 eV, or 32% of r²SCAN+rVV10's value.", "log10_of_the_desorption_rate_per_s": {"about": "Only an estimate, which takes the binding energy for the barrier. Its prefactor of 1e16 per second is assumed, and could be off by two or three powers of ten. Each 0.1 eV of error in the energy is about another, and r²SCAN+rVV10 mostly binds too strongly, so the true rate is probably higher, and may lie outside the range. A reaction may come first.", "150 °C": {"r²SCAN+rVV10": 3, "range_over_the_functionals": [3, 7]}, "300 °C": {"r²SCAN+rVV10": 6, "range_over_the_functionals": [6, 9]}}, "in_r²SCAN+rVV10": {"geometry": {"about": "A bond here is a distance within 0.4 Å of the sum of two covalent radii, or 0.3 Å with H.", "binding": "Its S is bonded to 1 Ta of the surface.", "bonds_to_the_surface": {"adsorbate S (which had bonds to 1 C and 1 H) to surface Ta (which had 5 C among its neighbours)": {"ang": [2.68], "bond_index_ICOBI": [0.39]}}, "height_of_its_lowest_S_over_the_outermost_C_and_Ta_ang": 2.66, "its_most_changed_bonds_free_and_adsorbed_ang": {"S–C": [[1.822, 1.834]]}, "angles_free_and_adsorbed_deg": {"at its bonded S": [[96.6], [96.7]]}, "largest_move_in_the_slab_but_for_H_ang": {"Ta": 0.07}, "shortest_distance_to_its_periodic_images_ang": 8.28}, "parts_of_the_energy_eV": {"straining_the_slab": 0.1, "straining_the_adsorbate": 0.04, "joining_the_two_in_those_shapes": -1.25}, "rVV10's_term_within_the_whole_eV": -0.36, "bader_charges_e": {"net_on_the_adsorbate's_atoms": 0.01, "at_its_closest_bonds_before_and_after": {"adsorbate S (which had bonds to 1 C and 1 H)": [0.0, -0.06], "surface Ta (which had 5 C among its neighbours)": [1.98, 2.0]}}, "dipole_of_the_free_adsorbate_debye": 1.72, "work_function_clean_and_covered_eV": [3.62, 3.05], "d_band_centre_of_the_clean_site_from_the_fermi_level_eV": {"Ta": 0.38}, "structure": {"about": "In Å, from the slab's nearest atom, with z along the outward normal.", "cell_ang": [[11.354, 0.0, 0.0], [0.0, 11.354, 0.0], [0.0, 0.0, 28.0]], "adsorbate": ["C 1.85 -0.08 3.41", "C 0.44 -0.64 3.30", "S 0.48 -2.32 2.58", "H 1.81 0.95 3.76", "H 2.46 -0.67 4.09", "H 2.36 -0.09 2.44", "H -0.02 -0.73 4.29", "H -0.19 -0.02 2.66", "H -0.82 -2.61 2.77"], "nearest_atoms_of_the_slab": ["C 0.00 0.00 0.00", "Ta 2.19 0.44 -0.18", "Ta 0.44 -2.19 -0.10", "C -1.76 -2.63 0.01", "C 2.63 -1.76 0.01", "C 4.37 0.86 0.01", "C 0.88 -4.39 0.01", "Ta -2.19 -0.44 -0.17", "Ta -0.44 2.17 -0.18", "C 1.75 2.61 0.01", "Ta -1.32 -4.82 -0.17", "Ta 4.80 -1.33 -0.18"]}}, "as_the_other_functionals_relaxed_it": {"rev-vdW-DF2": {"lattice_longer_by_percent": 0.2, "bond_from_its_S_to_Ta_ang": 2.69}, "vdW-DF2": {"lattice_longer_by_percent": 2.3, "bond_from_its_S_to_Ta_ang": 2.81}}, "orbital_levels_from_the_vacuum_eV": {"about": "An empty level within 1.2 eV of the vacuum is left out.", "r²SCAN+rVV10": {"free_adsorbate": {"highest_filled": -5.78}}}, "runs_below": "They are those on the slab with its adsorbate, and any that ran out of memory. The references' had like inputs, and are left out with their warnings. The first steps were stopped after six on purpose, which the DFT code can call a failure.", "run_times": ["run in the DFT code that needed more memory, 12 runs: 198 to 887 s each on 8 vCPUs (AMD EPYC, Intel Xeon).", "relaxations with a learned potential, and not DFT (113 atoms): 42 s on one shared H100.", "search for poses with the learned potential PET-MAD-S 1.6.0 and D3 (113 atoms): 1,088 s on 16 vCPUs (AMD EPYC).", "r²SCAN+rVV10 first steps from several poses in the DFT code, 3 runs (113 atoms): 887 to 5,057 s each on 16 vCPUs (AMD EPYC, Intel Xeon).", "r²SCAN+rVV10 relaxation, 3 runs (113 atoms): 527 to 1,511 s each on 16 vCPUs (AMD EPYC, Intel Xeon).", "run in the DFT code that needed more memory, 2 runs: 782 to 1,118 s each on 16 vCPUs (AMD EPYC).", "r²SCAN+rVV10 single point (113 atoms): 816 s on 32 vCPUs (AMD EPYC).", "r²SCAN+rVV10 single point, 2 runs (113 atoms): 1,028 to 1,473 s each on 16 vCPUs (Intel Xeon).", "rev-vdW-DF2 relaxation (113 atoms): 643 s on 16 vCPUs (AMD EPYC).", "rev-vdW-DF2 single point (113 atoms): 205 s on 16 vCPUs (AMD EPYC).", "vdW-DF2 relaxation (113 atoms): 1,274 s on 16 vCPUs (Intel Xeon).", "vdW-DF2 single point (113 atoms): 274 s on 16 vCPUs (Intel Xeon)."]}